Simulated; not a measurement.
{"formula": "Zr3N4", "space_group": "Pnma", "property": "electric field gradients and quadrupole couplings", "method": {"name": "r²SCAN", "program": "dft", "known_error": "In our tests on 74 crystals, 83 quadrupole couplings of various elements lay typically 10% from the measured ones, and within 25% four times in five, though small ones can be far off."}, "notes": ["The gradients are for atoms at rest. Vzz is the tensor's principal value of largest size. A coupling is the size of eQVzz/h, for the isotope's tabulated quadrupole moment Q (Stone, IAEA, INDC(NDS)-0833, 2021). A site's number counts its element's sites in the structure's order.", "The remaining notes are on the crystal's structure and ground state.", "The gap in r²SCAN is typically 20 to 30% too narrow, by our tests."], "caution": "Some of these results are doubtful; see the notes after them.", "structure": {"cell": {"a": 9.798, "b": 3.282, "c": 10.818}, "sites": [["Zr", "4c", 0.0691, 0.25, 0.1249], ["Zr", "4c", 0.1069, 0.25, 0.5936], ["Zr", "4c", 0.2308, 0.25, 0.8529], ["N", "4c", 0.0059, 0.25, 0.7745], ["N", "4c", 0.2625, 0.25, 0.2151], ["N", "4c", 0.3568, 0.25, 0.4818], ["N", "4c", 0.397, 0.25, 0.9723]], "relaxed_in": "r²SCAN", "starting_structure": "a calculated one from the Materials Project"}, "values": {"sites": {"Zr1": {"Vzz_1e21_V_per_m2": -4.92, "asymmetry": 0.43, "isotope": "91Zr", "quadrupole_coupling_size_MHz": 20.9, "highest_NQR_line_MHz": 6.08}, "Zr2": {"Vzz_1e21_V_per_m2": 8.24, "asymmetry": 0.89, "isotope": "91Zr", "quadrupole_coupling_size_MHz": 35.1, "highest_NQR_line_MHz": 9.44}, "Zr3": {"Vzz_1e21_V_per_m2": 11.4, "asymmetry": 0.91, "isotope": "91Zr", "quadrupole_coupling_size_MHz": 48.6, "highest_NQR_line_MHz": 13.1}, "N1": {"Vzz_1e21_V_per_m2": 2.63, "asymmetry": 0.67, "Vzz_axis": "at 88° to its shortest bond (to Zr)", "isotope": "14N", "quadrupole_coupling_size_MHz": 1.3, "highest_NQR_line_MHz": 1.19}, "N2": {"Vzz_1e21_V_per_m2": -2.55, "asymmetry": 0.03, "Vzz_axis": "towards a neighbouring Zr", "isotope": "14N", "quadrupole_coupling_size_MHz": 1.26, "highest_NQR_line_MHz": 0.955}, "N3": {"Vzz_1e21_V_per_m2": -0.97, "asymmetry": 0.16, "Vzz_axis": "at 45° to its shortest bond (to Zr)", "isotope": "14N", "quadrupole_coupling_size_MHz": 0.478, "highest_NQR_line_MHz": 0.378}, "N4": {"Vzz_1e21_V_per_m2": -0.72, "asymmetry": 0.4, "Vzz_axis": "towards a neighbouring Zr", "isotope": "14N", "quadrupole_coupling_size_MHz": 0.357, "highest_NQR_line_MHz": 0.304}}}, "ground_state": {"method": "r²SCAN", "program": "dft", "energy_above_hull_meV_per_atom": 0, "magnetic_order": "none"}, "notes_on_the_results": {"notes": ["By Löwdin's projections, N1's p orbital along the axis of Vzz holds 1.38 electrons, and the two across it 1.44 each on average; N2's p orbital along the axis of Vzz holds 1.47 electrons, and the two across it 1.41 each on average; N3's p orbital along the axis of Vzz holds 1.46 electrons, and the two across it 1.43 each on average. These counts move charge from anions to cations, so they compare only between sites with like neighbours, and to about 0.03 electron. So small an imbalance says little about the gradient.", "Where the asymmetry is near 1, Vzz's sign and axis say little."]}, "run_times": {"this_property": ["r²SCAN single point with electric field gradients (28 atoms, 108 k-points): 9 s on 16 vCPUs (AMD EPYC).", "r²SCAN single point (28 atoms, 108 k-points): 17 s on 16 vCPUs (AMD EPYC).", "Together these used 6.9 vCPU-minutes."]}}